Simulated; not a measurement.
{"formula": "Ra2US4", "space_group": "Pbam", "property": "relaxed structure and formation energy", "method": {"name": "r²SCAN+rVV10", "program": "dft", "known_error": "On compounds of Pa to Cm in our tests, with or without rVV10, it missed over 50 measured formation enthalpies by 0.07 to 0.08 eV per atom and 147 volumes by 2.2% on average."}, "notes": ["DFT took every step of the relaxation. No distortion of lower symmetry was looked for, except any that an order of spins or orbitals brings, so the crystal may be unstable against one.", "The values with spin–orbit coupling rest on a further run, with no atom moved and the spins started along c. All the others leave it out. With Pa to Cm we haven't tested the coupling's effect on the formation energy against measurement, and it can differ much between functionals and between programs.", "The hull is built from a list of measured and predicted phases of these elements, in the same method. Most of those were relaxed by a learned potential and then loosely by DFT, which in a few left the potential's cell as it was.", "In our tests the cohesive energies of Th to Cm missed by up to 1 eV per atom.", "A label such as S1 counts that element's sites, in the structure's order.", "The formation energy is relative to bcc Ra, α-U and orthorhombic S₈.", "Our list of phases has no other structure of this formula, so none was compared.", "Nearly all the compounds of Ra from which the hull is built are copies of like elements' compounds, so a missing competing phase is likelier than usual.", "A partly filled 5f shell has several states in r²SCAN, and a calculation can end in one that is up to 0.1 eV per atom above the lowest, with another gap and another ranking of the magnetic orders.", "The moments on uranium are the spins alone, without the orbital moment, which opposes the spin and is usually as large or larger. The real moments on uranium, and their order, may be quite different, or they may vanish.", "Radium and uranium have no stable isotopes, so this crystal is radioactive.", "With spin–orbit coupling a gap in r²SCAN+rVV10 is usually too narrow, so it needn't be nearer the real one than the gap without.", "r²SCAN+rVV10 can choose the wrong magnetic order, or give one to a crystal that really has none."], "caution": "Some of these results are doubtful; see the notes after them.", "structure": {"cell": {"a": 7.909, "b": 12.601, "c": 4.369}, "sites": [["Ra", "4g", 0.0763, 0.3216, 0], ["U", "2b", 0, 0, 0.5], ["S", "4g", 0.209, 0.0521, 0], ["S", "4h", 0.1326, 0.8073, 0.5]], "relaxed_in": "r²SCAN+rVV10", "before_relaxation": {"source": "a guess, made by putting other elements into another crystal's structure, with its cell estimated from like compounds, by learned potentials and a fit to DFT's volumes", "space_group": "Pbam", "cell": {"a": 8.25, "b": 12.554, "c": 4.324}, "sites": [["Ra", "4g", 0.0805, 0.3191, 0], ["U", "2b", 0, 0, 0.5], ["S", "4g", 0.2172, 0.0501, 0], ["S", "4h", 0.1306, 0.8052, 0.5]]}}, "values": {"formation_energy_eV_per_atom": -2.126, "energy_above_hull_meV_per_atom": 25, "cohesive_energy_eV_per_atom": 5.22, "band_gap_eV": 0.64, "gap_is_direct": false, "least_direct_gap_eV": 0.87, "density_g_per_cm3": 6.24, "volume_Å3_per_atom": 31.1, "magnetic_order": "ferromagnetic", "kind_of_order_is_decided_in_this_method": false, "net_moment_μB_per_formula_unit": 2.0, "formation_energy_with_spin_orbit_eV_per_atom": -2.126, "band_gap_with_spin_orbit_eV": 0.52, "dimensions_of_bonding": 3, "is_polar": false, "nearest_neighbours_Å": {"U–S": 2.65, "Ra–S": 3.18}, "neighbours": {"Ra": "7 S at 3.18 to 3.56 Å", "U": "6 S (2 at 2.65 and 4 at 2.82 Å) [US₆ octahedron, angles 78 to 102°]", "S1": "2 U at 2.82 Å (102° apart) and 3 Ra (1 at 3.31, 1 at 3.36 and 1 at 3.56 Å)", "S2": "1 U at 2.65 Å and 4 Ra at 3.18 Å"}, "lowest_mixture_of_other_formulas": [{"formula": "Ra4US6", "space_group": "R-3c", "share_of_atoms": 0.524, "formation_energy_eV_per_atom": -2.215, "structure_is_by_analogy": true}, {"formula": "RaUS3", "space_group": "Pnma", "share_of_atoms": 0.476, "formation_energy_eV_per_atom": -2.081, "structure_is_by_analogy": true}], "energy_above_that_mixture_meV_per_atom": 25}, "notes_on_the_results": {"notes": ["Another state ties with parallel spins, which are shown by convention.", "Through its 7 S, Ra shares faces with 2 Ra, edges with 3 Ra and 4 U, and corners with 6 Ra and 2 U. Through its 6 S, U shares edges with 8 Ra and 2 U, and corners with 4 Ra.", "The relaxed crystal is itself among the listed phases, one built by analogy with a form of Ba₂US₄.", "The magnetic order is undecided, since the lowest states are too close to rank with confidence.", "The band gap is indirect, from the zone-boundary point k = (0.5, 0.5, 0) to the zone-boundary point k = (0.5, 0.5, 0.5). Both edges of the gap belong to the majority spin. The least direct gap within one spin lies at the zone-boundary point k = (0, 0, 0.5). r²SCAN puts the filled 5f levels of uranium too high and the empty ones too low, so the real gap may be much wider than r²SCAN's. Here k is in the reciprocal axes of the conventional cell."]}, "run_times": {"relaxation_and_ground_state": ["r²SCAN+rVV10 single point, 2 runs (14 atoms): 72 s (48 k-points, light settings) and 14 min (30 k-points, spin-polarised) on 4 vCPUs (Intel Xeon).", "r²SCAN+rVV10 single point, 11 runs (spin-polarised): from 46 s (14 atoms, 48 k-points, light settings) to 11 min (56 atoms, 12 k-points, light settings) on 16 vCPUs (Intel Xeon), summing to 38 min.", "r²SCAN+rVV10 relaxation (14 atoms, 48 k-points, spin-polarised, 7 steps): 6.5 min on 16 vCPUs (Intel Xeon).", "r²SCAN+rVV10 single point with band energies, 3 runs (14 atoms, spin-polarised): from 78 s (24 k-points, bands at 17 k-points) to 2.4 min (135 k-points, bands at 91 k-points) on 16 vCPUs (Intel Xeon), summing to 5.2 min.", "r²SCAN+rVV10+SOC single point with band energies, 2 runs (14 atoms, 24 k-points): 10 min (bands at 17 k-points) and 27 min (with a search for the band edges over many further k-points) on 16 vCPUs (Intel Xeon).", "Together these used 24 vCPU-hours."]}}